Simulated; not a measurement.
{"formula": "Cu3TaS4", "space_group": "P-43m", "property": "spin–orbit splittings at the band edges", "method": {"name": "r²SCAN with spin–orbit coupling", "program": "dft", "known_error": "In our tests on 11 semiconductors with no atom heavier than tellurium, r²SCAN's split-off energies were typically 5% under the measured ones (in Carrier and Wei, arXiv:cond-mat/0403409), while its gaps are usually too narrow, and its spin splittings have had only one test against measurement (Sakano et al., arXiv:1205.3005)."}, "notes": ["The bands, and so the gap, were made self-consistent with spin–orbit coupling, with no atom moved.", "Coordinates of k are in the reciprocal axes of the conventional cell.", "The remaining notes are on the crystal's structure and ground state.", "r²SCAN puts Cu's and Ag's filled d levels too high, so such a compound's gap is typically 0.6 to 1.1 eV too narrow, and can close."], "structure": {"cell": {"a": 5.493}, "sites": [["Cu", "3c", 0, 0.5, 0.5], ["Ta", "1b", 0.5, 0.5, 0.5], ["S", "4e", 0.2576, 0.2576, 0.2576]], "relaxed_in": "r²SCAN", "starting_structure": "a calculated one from the Materials Project"}, "values": {"r²SCAN_gap_without_the_coupling_eV": 2.09, "r²SCAN_gap_with_the_coupling_eV": 2.04, "valence_top_at": "R", "conduction_bottom_at": "near k = (0.5, 0.02, 0.01)", "valence_split_off_energy_eV": 0.054, "valence_spin_splitting_meV": 0, "valence_spin_splitting_coefficient_α_eV_Å": "under 0.05", "conduction_spin_splitting_meV": 11, "conduction_spin_splitting_coefficient_α_eV_Å": 0.21}, "measured": ["Measured: band gap 2.75 eV (sulvanite).", "Measured: band gap 2.75 eV (powder, optical measurement)."], "ground_state": {"method": "r²SCAN", "program": "dft", "energy_above_hull_meV_per_atom": 0, "magnetic_order": "none"}, "notes_on_the_results": {"notes": ["Without the coupling, the valence edge at R is a threefold level. With it, the edge there is twofold, counting spins, and a fourfold level lies 54 meV lower, which is the split-off energy. The coupling has the reverse of its sign in p orbitals, so papers often give this energy a minus sign.", "Without the coupling, the conduction edge isn't a threefold level that lies clear of the other bands, so it gets no split-off energy.", "Spins at the valence edge: the band's two branches lie within 1 meV of each other. Near R they have no splitting that is linear in k, or one with a coefficient under 0.05 eV Å.", "Spins at the conduction edge: the band's two branches lie 11 meV apart. The edge lies 0.027 Å⁻¹ from X, where time reversal makes them meet, and 2.7 meV lower than the band there. Near X they part by 2αk, with a linear coefficient α of 0.21 eV Å across [1 0 0] and next to nothing along it. The spins turn the opposite way to k as k goes round the point, in Dresselhaus's pattern. Their component along any one axis makes up at most 50% of their squared length, with each direction of k weighted by its splitting squared. The points that are equivalent to it, or nearly, have other axes, and over them all the share is 33%."]}, "run_times": {"this_property": ["r²SCAN+SOC single point with band energies (8 atoms, 54 k-points, with a search for the band edges): 42 s on 16 vCPUs (AMD EPYC)."]}}